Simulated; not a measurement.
{"formula": "Al2VF9", "space_group": "P-3m1", "property": "electric field gradients and quadrupole couplings", "method": {"name": "r²SCAN+U (U = 1 eV on V)", "program": "dft", "known_error": "In our tests on 74 crystals, none a known magnet or with a U, 83 quadrupole couplings lay typically 10% from the measured ones, but small ones can be far off, and in four salts with nearly degenerate d orbitals Fe's Mössbauer splittings were mostly 1.6 to 3 times too large."}, "notes": ["The gradients are for atoms at rest. Vzz is the tensor's principal value of largest size. A coupling is the size of eQVzz/h, for the isotope's tabulated quadrupole moment Q (Stone, IAEA, INDC(NDS)-0833, 2021). A site's number counts its element's sites in the structure's order.", "The gradients are those of the magnetic state, whose order, uneven filling of the orbitals or slight distortion can give a site a gradient or an asymmetry that the structure's symmetry forbids. Where it makes a site's atoms differ, the largest is given. An NQR line leaves out the hyperfine field of that order, which would split it.", "The remaining notes are on the crystal's structure and ground state.", "In our tests on five chlorides and bromides, the gap in r²SCAN with a U was up to 1.5 eV too narrow. We have tested no fluoride, whose gap may be several eV too narrow.", "r²SCAN+U can choose the wrong magnetic order, or give one to a crystal that really has none."], "caution": "The crystal's structure or ground state is in some doubt; see the notes after the results.", "structure": {"cell": {"a": 5.207, "c": 6.418}, "sites": [["Al", "2d", "1/3", "2/3", 0.3427], ["V", "1a", 0, 0, 0], ["F", "3f", 0.5, 0, 0.5], ["F", "6i", 0.1723, 0.8277, 0.178]], "relaxed_in": "r²SCAN+U (U = 1 eV on V)", "starting_structure": "a calculated one, made by putting other elements into a structure from the Materials Project or the Crystallography Open Database and relaxing it with the learned potential PET-OMat"}, "values": {"sites": {"Al": {"Vzz_1e21_V_per_m2": 0.079, "asymmetry": 0.12, "Vzz_axis": "at 51° to its shortest bond (to F)", "isotope": "27Al", "quadrupole_coupling_size_MHz": 0.281, "highest_NQR_line_MHz": 0.084}, "V": {"Vzz_1e21_V_per_m2": 8.42, "asymmetry": 0.16, "isotope": "51V", "quadrupole_coupling_size_MHz": 10.6, "highest_NQR_line_MHz": 2.26}, "F1": {"Vzz_1e21_V_per_m2": 13.0, "asymmetry": 0.01}, "F2": {"Vzz_1e21_V_per_m2": 12.1, "asymmetry": 0.15}}}, "ground_state": {"method": "r²SCAN+U", "program": "dft", "energy_above_hull_meV_per_atom": 22, "magnetic_order": "ferromagnetic", "kind_of_order_is_decided_in_this_method": false}, "notes_on_the_results": {"notes": ["By Löwdin's projections, Al's p orbital along the axis of Vzz holds 0.35 electrons, and the two across it 0.35 each on average. These counts move charge from anions to cations, so they compare only between sites with like neighbours, and to about 0.03 electron. In our tests an imbalance of under 0.2 electron followed the gradient poorly.", "The remaining notes are on the crystal's structure and ground state.", "The magnetic order is undecided, since the lowest states are too close to rank with confidence.", "The gap depends on the order: in r²SCAN+U and on the same k-points, another state, with opposed spins and no net moment, has a gap that is 0.10 eV wider.", "The electrons with a U may settle in several states, and this is the lowest that a search found in this cell."]}, "run_times": {"this_property": ["r²SCAN+U single point with electric field gradients (12 atoms, 256 k-points, spin-polarised): 13 s on 16 vCPUs (AMD EPYC).", "r²SCAN+U single point (12 atoms, 256 k-points, spin-polarised): 16 s on 16 vCPUs (AMD EPYC).", "Together these used 7.7 vCPU-minutes."]}}